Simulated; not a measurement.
{"formula": "Mg4RuIrSn2", "space_group": "P-6m2", "property": "Mössbauer parameters", "of": {"nucleus": "99Ru"}, "method": {"name": "r²SCAN", "program": "dft", "known_error": "In our tests its isomer shifts missed 11 measured ones by 0.06 mm/s on average, of a range of 1.9."}, "notes": ["The parameters are for atoms at rest. Velocities are for the γ ray of 89.4 keV. The coupling is eQVzz, for the excited level's tabulated quadrupole moment Q of +231 mb (Stone, IAEA, INDC(NDS)-0833, 2021).", "The isomer shift is against Ru metal, from the density at the nucleus by a straight line that is fitted to the measured shifts of 11 sites. Four of those are complex ions, which we calculated in salts of our own choice. We haven't compared this nucleus's calculated couplings with measured ones.", "Spin–orbit coupling is left out, which can move the gradients at and beside Ir and Sn. In our tests it moved some heavy elements' by next to nothing, and Bi's in Bi₂Se₃ by over half."], "caution": "Some of these results are doubtful; see the notes after them.", "values": {"sites": {"Ru": {"isomer_shift_mm_per_s": -0.4, "quadrupole_coupling_mm_per_s": -0.25, "Vzz_1e21_V_per_m2": -3.2, "asymmetry": 0, "Vzz_axis": "along c (towards a neighbouring Mg)"}}}, "structure": {"cell": {"a": 4.543, "c": 8.613}, "sites": [["Mg", "2g", 0, 0, 0.3261], ["Mg", "2h", "1/3", "2/3", 0.1735], ["Ru", "1a", 0, 0, 0], ["Ir", "1d", "1/3", "2/3", 0.5], ["Sn", "1e", "2/3", "1/3", 0], ["Sn", "1f", "2/3", "1/3", 0.5]], "relaxed_in": "r²SCAN", "starting_structure": "a calculated one from the Open Quantum Materials Database"}, "ground_state": {"method": "r²SCAN", "program": "dft", "energy_above_hull_meV_per_atom": 21, "magnetic_order": "none"}, "notes_on_the_results": {"notes": ["At Ru, a coarser mesh of k-points changes the quadrupole coupling by 0.03 mm/s.", "By Löwdin's projections, Ru's d orbitals hold 8.00 electrons, and dxy + dx²−y² − (dxz + dyz)/2 − dz² is −0.18, with z along the axis of Vzz. These counts move charge from anions to cations, so they compare only between sites with like neighbours, and to about 0.03 electron. A positive imbalance makes Vzz more positive, but uneven p orbitals, which aren't counted, often outweigh it."]}, "run_times": {"this_property": ["r²SCAN single point with electric field gradients (8 atoms, 3,240 k-points): 15 s on 16 vCPUs (AMD EPYC).", "r²SCAN single point with electric field gradients (8 atoms, 1,568 k-points): 30 s on 4 vCPUs (AMD EPYC).", "r²SCAN single point (8 atoms, 726 k-points): 25 s on 4 vCPUs (AMD EPYC).", "Together these used 7.7 vCPU-minutes."]}}